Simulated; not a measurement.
{"formula": "VP2O7", "space_group": "P2_1", "property": "relaxed structure and formation energy", "method": {"name": "r²SCAN+U (U = 1 eV on V)", "program": "dft", "known_error": "On oxides and halides with a U in our tests, it missed measured formation enthalpies by 0.03 eV per atom and volumes by 1% on average. Its competing phases and elements may have used one too. Put on one zero, their energies agreed within 0.13 meV per atom in nine of ten, but about one magnetic run in fifty ended in another state."}, "notes": ["The hull is built from a list of measured and predicted phases of these elements, in the same method. Most of those were relaxed by a learned potential and then loosely by DFT, which in a few left the potential's cell as it was.", "The energies of the metals with a U, and of O₂, F₂ and Cl₂, each have a shift that is fitted to measured formation enthalpies.", "A label such as P1 counts that element's sites, in the structure's order.", "The formation energy is relative to V's fitted energy, black P (measured enthalpies usually start from red P or else from white P, which lies higher) and O₂'s fitted energy.", "In our tests on six oxides and oxyhalides of Ti or V with one d electron, the gap in r²SCAN with a U was 0.1 to 0.7 eV too narrow in three, but about 0.8 too wide in the three whose measured gaps are only 0.1 to 0.2 eV.", "r²SCAN+U can choose the wrong magnetic order, or give one to a crystal that really has none.", "A U can give moments to a compound with one d electron that really has none, as it does the metal SrVO₃, and VO₂, whose ions really pair."], "caution": "Some of these results are doubtful; see the notes after them.", "structure": {"cell": {"a": 4.803, "b": 7.908, "c": 6.891, "beta": 105.98}, "sites": [["V", "2a", 0.2122, 0, 0.2263], ["P", "2a", 0.2335, 0.2689, 0.602], ["P", "2a", 0.3927, 0.6822, 0.0094], ["O", "2a", 0.0294, 0.8251, 0.3296], ["O", "2a", 0.1358, 0.1669, 0.4111], ["O", "2a", 0.1559, 0.5511, 0.9634], ["O", "2a", 0.2799, 0.8604, 0.0145], ["O", "2a", 0.4111, 0.1391, 0.7687], ["O", "2a", 0.4117, 0.1721, 0.1317], ["O", "2a", 0.4257, 0.4189, 0.5903]], "relaxed_in": "r²SCAN+U (U = 1 eV on V)", "before_relaxation": {"source": "a measured one from the Crystallography Open Database", "space_group": "P2_1", "cell": {"a": 4.773, "b": 7.871, "c": 6.862, "beta": 106.14}, "sites": [["V", "2a", 0.2158, 0, 0.227], ["P", "2a", 0.2309, 0.2685, 0.6007], ["P", "2a", 0.3965, 0.6828, 0.0069], ["O", "2a", 0.042, 0.8229, 0.3321], ["O", "2a", 0.144, 0.164, 0.415], ["O", "2a", 0.156, 0.546, 0.963], ["O", "2a", 0.262, 0.8593, 0.0111], ["O", "2a", 0.412, 0.1412, 0.7695], ["O", "2a", 0.412, 0.173, 0.1284], ["O", "2a", 0.422, 0.411, 0.59]]}}, "values": {"formation_energy_eV_per_atom": -2.459, "energy_above_hull_meV_per_atom": 0, "band_gap_eV": 1.11, "gap_is_direct": true, "least_direct_gap_eV": 1.11, "density_g_per_cm3": 2.97, "volume_Å3_per_atom": 12.58, "magnetic_order": "ferromagnetic", "kind_of_order_is_decided_in_this_method": false, "net_moment_μB_per_formula_unit": 1.0, "dimensions_of_bonding": 3, "is_polar": true, "nearest_neighbours_Å": {"P–O": 1.5, "V–O": 1.88}, "neighbours": {"V": "6 O at 1.88 to 1.95 Å [VO₆ octahedron, angles 85 to 95°]", "P1 and P2": "4 O at 1.50 to 1.60 Å", "O1, O2, O3, O4, O6 and O7": "1 P at 1.50 to 1.53 Å and 1 V at 1.88 to 1.95 Å (P–O–V 132 to 150°)", "O5": "2 P at 1.60 Å (127° apart)"}, "lowest_mixture_of_other_formulas": [{"formula": "V2P5O16", "space_group": "P2/c", "share_of_atoms": 0.767, "formation_energy_eV_per_atom": -2.464, "structure_is_from": "the Materials Project"}, {"formula": "VO(PO4)", "space_group": "P4/n", "share_of_atoms": 0.233, "formation_energy_eV_per_atom": -2.397, "structure_is_from": "the Materials Project"}], "energy_above_that_mixture_meV_per_atom": -10}, "measured": ["Measured at an unlisted temperature: a = 4.773 Å, b = 7.871 Å, c = 6.862 Å and β = 106.14° (Rousse et al., International Journal of Inorganic Materials 3, 881, 2001; COD 1526398). The relaxed volume is 1.6% larger. In the measured cell, the relaxed fractional coordinates put every atom within 0.09 Å of its measured place.", "Measured: volume 12.38 Å³/atom (diffraction)."], "notes_on_the_results": {"notes": ["DFT reaches this structure both by itself and after a learned potential has taken the relaxation's first steps. No distortion of lower symmetry was looked for, except any that an order of spins or orbitals brings, so the crystal may be unstable against one.", "The lowest orders that were compared lie within 1 meV per magnetic atom of each other, so in this method the crystal would order only below about 10 K, if at all, unless other pairs of spins couple more strongly.", "Through its 6 O, V shares corners with 6 P. Through its 4 O, each P shares corners with 3 V and 1 P (P–O–P 127°).", "Another structure of this formula, one from Alexandria in space group P-1, lies 3 meV per atom below the crystal, which counts as a tie, and has nearly the same volume.", "The relaxed crystal is itself among the listed phases, one from the Materials Project, and the Materials Project or the COD lists a sample in its space group.", "The magnetic order is undecided, since the lowest states are too close to rank with confidence.", "The gap depends on the order: in r²SCAN+U and on the same k-points, another state, with opposed spins and no net moment, has a gap that is 0.26 eV wider.", "Occupations of the d shells' natural orbitals, out of 1 for each spin, with U = 1 eV on V: V, majority 0.98, 0.33, 0.28, 0.22, 0.21 and minority 0.29, 0.27, 0.17, 0.16, 0.10.", "The electrons with a U may settle in several states, and this is the lowest that a search found in this cell.", "The band gap is direct, at Γ. Both edges of the gap belong to the majority spin. The conduction bands are as low at a point near k = (0.06, 0.08, 0.33), to within 0.01 eV. Here k is in the reciprocal axes of the conventional cell."]}, "run_times": {"relaxation_and_ground_state": ["r²SCAN+U single point, 11 runs (20 atoms): from 12 s (40 k-points, light settings) to 39 s (40 k-points, spin-polarised) on 4 vCPUs (AMD EPYC), summing to 4.5 min.", "r²SCAN+U single point, 14 runs (spin-polarised): from 12 s (20 atoms, 40 k-points, light settings) to 54 s (40 atoms, 80 k-points) on 16 vCPUs (AMD EPYC), summing to 4.9 min.", "r²SCAN+U search for the lowest filling of the orbitals, 3 runs (20 atoms, 12 k-points, spin-polarised, light settings): 14 to 80 s each on 4 vCPUs (AMD EPYC), summing to 2.9 min.", "r²SCAN+U relaxation, 2 runs (20 atoms, spin-polarised): 19 s (36 k-points, 7 steps) and 26 s (40 k-points, 8 steps) on 16 vCPUs (AMD EPYC).", "r²SCAN+U single point with band energies, 3 runs (20 atoms, 160 k-points, spin-polarised): from 23 s (bands at 21 k-points) to 49 s (bands at 110 k-points) on 16 vCPUs, summing to 1.8 min.", "Together these used 2.5 vCPU-hours."]}}